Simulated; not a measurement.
{"material": "amorphous SiO₂/largely crystalline HfO₂ with an oxide layer of 75% Eu and 25% Pr", "family": "dipole layers between amorphous silica and largely crystalline hafnia", "design": {"dopant": "Eu", "codopant": "Pr", "share": 25}, "added_cations_1e14_per_cm2": {"Eu": 5.44, "Pr": 1.81}, "method": "Learned potentials made this structure. NEP89 quenched the two films, and PET-MAD relaxed them, and then, with every mass set to 25 u, melted the middle of the stack at 5000 K, held it at 3200 K for 4.5 ps, cooled it to 1400 K in 9 ps and then to 100 K, and relaxed it. r²SCAN in VASP at 420 eV (PAW, Γ point, dipole correction) then relaxed it for up to 12 steps, towards 0.12 eV/Å. Atoms tagged 0 stayed where the potentials put them, and those tagged 2 moved as one body. A threshold shift is the vacuum step of a blank, which is the same stack with a layer of HfO₂, less this stack's. The learned potential is poor for open 4f shells, so it melted Y in place of Eu, and only the DFT relaxation tells the two apart. There Eu is trivalent, with its 4f electrons held in the core, so their levels are left out of the gap. The learned potential is poor for open 4f shells, so it melted La in place of Pr, and only the DFT relaxation tells the two apart. There Pr is trivalent, with its 4f electrons held in the core, so their levels are left out of the gap. Our DFT code has no PAW file of Eu, Gd or Yb with 4f in the core, so VASP calculated these cells. The undoped ones are our DFT code's.", "check_against_measurements": "This method missed its check: for six elements, differences between mean shifts were 0.32 V off, where 0.25 was allowed and predicting no change gives 0.44. That supports a large change's direction, and not its size. The other quantities are unchecked. No measured shift was compared for Eu. No measured shift was compared for Pr.", "limits": "There is no silicon channel, gate metal or fixed charge, and the layer was put at the interface by hand. The potentials have no explicit long-range electrostatics. PET-MAD's energies favour large dipoles more than r²SCAN's do, so it probably exaggerates differences between layers. The slab's free faces can set its gap. The melt's height is fixed by an assumed volume for each oxide, which the added thickness mostly repeats.", "note": "This is one small glass. Its step scatters from glass to glass by 0.6 to 1.2 V, depending on the layer, so only the mean of many is a prediction. A state's shares are of its weight inside VASP's PAW spheres, and another division would give other shares.", "caution": "Some of these results are doubtful; see the notes after them.", "zero_of_the_shifts": "The blank only adds HfO₂ to HfO₂, which should shift nothing, yet its vacuum step lies 0.26 ± 0.05 V from that of the stack with no layer, for an unknown cause. So the zero of these shifts is unsure by about that much, and those from the blank were mostly more negative than the measured ones.", "threshold_shift_of_all_cells_V": {"mean": -0.383, "standard_error": 0.066, "cells": 128, "mean_from_the_stack_with_no_layer": -0.118}, "r2SCAN": {"vacuum_step_hafnia_less_silica_eV": -1.047, "slab_gap_eV": 4.116, "highest_filled_state_shares": {"O": 0.91, "Si": 0.0, "Hf": 0.08, "Pr": 0.0, "Eu": 0.01}, "lowest_empty_state_shares": {"O": 0.19, "Si": 0.01, "Hf": 0.1, "Pr": 0.11, "Eu": 0.58}, "threshold_shift_V": 0.251, "largest_force_left_eV_per_angstrom": 0.108, "dopants": {"Eu": {"effective_coordination_number": 5.33, "oxygen_bond_angstrom": 2.32, "share_of_its_oxygens_on_Si": 0.45, "share_of_its_oxygens_on_Hf": 0.59}, "Pr": {"effective_coordination_number": 6.37, "oxygen_bond_angstrom": 2.471, "share_of_its_oxygens_on_Si": 0.42, "share_of_its_oxygens_on_Hf": 0.67}}, "Si_O_Si_bridges": 41, "oxygens_on_one_Si": 14, "O_O_bonds": 0}, "structure_from_the_learned_potentials": {"cell_angstrom": [10.5, 10.5, 29.0], "elements": "O Si O O Si O O O Si O O O Si Si O O Si O O Si Si Si O O O O O O O Si Si O O Si O Si Si O Si O O O O O O O Si O O Si O Si O Si O Si O O O Si O O O Si O O Si Si O O O O O O Hf O O Hf O Hf O Hf O O Hf O O O O O O Hf O O Hf Hf O O Hf O Hf O O O O O O Hf Hf Hf O Hf O Hf Hf O Hf O O O O Hf O O O Hf Hf O O Hf O O O Hf O O Hf O O O Hf O O O O O O Pr O Pr Eu Eu Eu O O O Eu Eu O O O O Eu O", "tags": "11101001111001111000000001101101110011010000100011111010011010010000101122212222121121212211212111112211211111222112112211221221122212111222122111111111111111111111", "positions_angstrom": [[6.62, 7.424, 16.966], [0.364, 7.912, 11.081], [6.017, 6.207, 8.953], [5.727, 4.44, 7.187], [4.548, 7.4, 11.746], [9.86, 3.636, 5.787], [4.069, 10.345, 7.526], [7.609, 8.164, 10.498], [1.204, 10.061, 13.143], [6.719, 3.798, 9.534], [6.044, 7.522, 12.333], [3.89, 1.062, 5.184], [5.192, 7.603, 5.971], [6.371, 0.269, 13.523], [1.0, 4.879, 9.812], [3.256, 5.728, 8.926], [1.701, 6.132, 9.097], [2.062, 2.992, 5.536], [9.553, 6.292, 5.945], [6.739, 4.906, 8.345], [4.602, 10.347, 5.981], [10.162, 10.208, 6.413], [0.714, 2.523, 7.724], [4.682, 3.587, 5.099], [3.867, 2.398, 7.442], [7.336, 9.848, 12.568], [1.949, 0.257, 11.904], [0.279, 1.008, 5.616], [8.884, 2.232, 9.114], [8.565, 8.668, 9.298], [3.622, 2.554, 5.822], [1.532, 7.48, 10.027], [2.868, 2.623, 11.525], [7.48, 8.25, 12.158], [6.201, 0.14, 6.148], [4.479, 6.776, 8.815], [3.527, 5.588, 13.736], [0.59, 1.563, 10.168], [4.22, 1.172, 8.468], [2.963, 0.944, 9.494], [7.399, 4.626, 5.211], [4.439, 8.884, 5.274], [8.222, 4.952, 7.658], [5.248, 6.187, 5.177], [5.456, 1.445, 9.415], [1.017, 6.368, 7.653], [5.783, 4.693, 5.595], [9.318, 7.638, 8.281], [4.134, 6.675, 14.823], [10.41, 4.848, 10.999], [3.643, 8.404, 12.604], [2.106, 1.403, 10.762], [2.191, 9.895, 14.446], [8.778, 4.847, 6.112], [5.306, 1.111, 12.696], [7.301, 9.563, 6.651], [8.658, 9.953, 5.872], [0.025, 0.517, 13.725], [4.095, 5.877, 12.202], [10.303, 7.266, 7.037], [7.596, 2.558, 11.541], [10.142, 0.188, 7.967], [4.367, 7.405, 7.342], [8.12, 3.206, 10.164], [7.586, 9.566, 8.254], [0.325, 8.695, 6.383], [10.347, 1.604, 8.735], [0.586, 2.57, 6.108], [8.936, 4.585, 10.4], [6.732, 8.081, 6.248], [9.893, 8.979, 10.31], [4.394, 7.691, 10.154], [8.713, 9.475, 21.886], [5.214, 6.752, 22.086], [1.714, 8.226, 23.471], [7.269, 1.164, 14.549], [3.456, 1.83, 23.895], [10.46, 0.39, 22.365], [5.207, 4.222, 21.889], [10.46, 5.638, 22.372], [5.126, 6.702, 18.991], [5.216, 8.225, 23.476], [7.114, 8.185, 19.884], [0.198, 3.663, 12.016], [6.962, 0.388, 22.372], [1.89, 5.678, 13.731], [6.96, 1.828, 23.9], [10.223, 5.834, 16.285], [10.464, 9.521, 23.838], [1.712, 6.751, 22.083], [0.74, 8.567, 12.552], [8.68, 3.861, 19.843], [1.71, 1.502, 22.079], [2.066, 0.951, 18.005], [8.708, 2.974, 23.476], [1.875, 10.062, 19.552], [3.677, 0.394, 20.299], [0.194, 8.31, 15.644], [3.84, 8.774, 14.553], [8.386, 4.747, 18.054], [1.708, 2.974, 23.472], [6.967, 9.521, 23.849], [3.287, 5.232, 20.255], [5.467, 1.536, 17.313], [3.463, 7.082, 23.895], [1.478, 2.539, 15.619], [10.417, 5.372, 20.195], [5.073, 4.613, 19.597], [8.624, 9.583, 19.592], [4.924, 8.507, 19.997], [10.46, 1.827, 23.896], [3.462, 5.639, 22.37], [8.713, 6.752, 22.084], [0.555, 7.347, 17.34], [1.406, 4.155, 19.804], [8.71, 1.505, 22.083], [0.008, 3.843, 16.379], [9.31, 7.647, 18.599], [3.466, 9.524, 23.847], [10.465, 7.079, 23.9], [10.43, 10.432, 20.216], [7.542, 6.705, 18.568], [5.219, 9.472, 21.89], [5.212, 1.501, 22.086], [7.018, 5.375, 20.223], [8.715, 8.225, 23.473], [6.961, 5.637, 22.374], [10.353, 2.846, 19.691], [5.194, 4.646, 17.45], [3.461, 0.388, 22.369], [6.951, 4.27, 23.85], [1.718, 9.473, 21.886], [4.06, 2.871, 19.275], [5.208, 2.976, 23.475], [7.083, 0.394, 20.283], [8.362, 10.203, 17.717], [5.391, 1.237, 19.388], [8.702, 4.224, 21.892], [6.965, 7.078, 23.901], [1.708, 4.223, 21.889], [4.395, 6.698, 17.027], [10.453, 4.27, 23.846], [3.457, 4.273, 23.847], [2.459, 6.657, 17.297], [0.905, 9.199, 18.022], [9.064, 2.484, 16.422], [10.145, 4.109, 14.414], [0.231, 0.186, 16.435], [5.354, 9.825, 18.628], [9.015, 2.269, 13.465], [3.166, 2.564, 17.191], [1.799, 3.376, 13.532], [5.199, 2.534, 11.204], [3.834, 4.051, 14.111], [3.01, 8.406, 19.699], [5.576, 9.745, 14.55], [6.377, 9.694, 16.722], [10.295, 6.666, 14.132], [10.373, 6.398, 11.606], [4.273, 8.638, 16.504], [1.584, 4.023, 17.821], [6.836, 2.907, 19.281], [6.981, 3.122, 17.069], [8.551, 7.544, 13.11]]}, "structure_after_r2SCAN": {"cell_angstrom": [10.5, 10.5, 29.0], "elements": "O Si O O Si O O O Si O O O Si Si O O Si O O Si Si Si O O O O O O O Si Si O O Si O Si Si O Si O O O O O O O Si O O Si O Si O Si O Si O O O Si O O O Si O O Si Si O O O O O O Hf O O Hf O Hf O Hf O O Hf O O O O O O Hf O O Hf Hf O O Hf O Hf O O O O O O Hf Hf Hf O Hf O Hf Hf O Hf O O O O Hf O O O Hf Hf O O Hf O O O Hf O O Hf O O O Hf O O O O O O Pr O Pr Eu Eu Eu O O O Eu Eu O O O O Eu O", "tags": "11101001111001111000000001101101110011010000100011111010011010010000101122212222121121212211212111112211211111222112112211221221122212111222122111111111111111111111", "positions_angstrom": [[6.783, 7.1, 16.61], [0.369, 7.923, 11.005], [6.011, 6.194, 8.979], [5.727, 4.44, 7.187], [4.553, 7.488, 11.629], [9.86, 3.636, 5.787], [4.069, 10.345, 7.526], [7.616, 8.28, 10.511], [1.217, 10.024, 13.102], [6.707, 3.78, 9.507], [5.986, 7.75, 12.318], [3.89, 1.062, 5.184], [5.192, 7.603, 5.971], [6.216, 0.42, 13.422], [0.995, 4.869, 9.784], [3.273, 5.716, 8.94], [1.715, 6.116, 9.081], [2.062, 2.992, 5.536], [9.553, 6.292, 5.945], [6.739, 4.906, 8.345], [4.602, 10.347, 5.981], [10.162, 10.208, 6.413], [0.714, 2.523, 7.724], [4.682, 3.587, 5.099], [3.867, 2.398, 7.442], [7.326, 10.029, 12.581], [1.967, 0.404, 11.979], [0.279, 1.008, 5.616], [8.88, 2.223, 9.107], [8.578, 8.697, 9.284], [3.622, 2.554, 5.822], [1.556, 7.469, 9.992], [2.809, 2.696, 11.268], [7.459, 8.419, 12.155], [6.201, 0.14, 6.148], [4.479, 6.776, 8.815], [3.599, 5.498, 13.399], [0.57, 1.496, 10.159], [4.22, 1.172, 8.468], [2.912, 0.817, 9.416], [7.399, 4.626, 5.211], [4.439, 8.884, 5.274], [8.222, 4.952, 7.658], [5.248, 6.187, 5.177], [5.377, 1.541, 9.469], [1.017, 6.368, 7.653], [5.783, 4.693, 5.595], [9.318, 7.638, 8.281], [4.216, 6.527, 14.522], [10.342, 4.86, 10.906], [3.513, 8.339, 12.5], [2.11, 1.367, 10.669], [2.225, 9.861, 14.392], [8.778, 4.847, 6.112], [5.138, 1.175, 12.55], [7.301, 9.563, 6.651], [8.658, 9.953, 5.872], [-0.039, 0.354, 13.693], [4.223, 5.89, 11.913], [10.303, 7.266, 7.037], [7.625, 2.612, 11.557], [10.142, 0.188, 7.967], [4.367, 7.405, 7.342], [8.109, 3.206, 10.145], [7.586, 9.566, 8.254], [0.325, 8.695, 6.383], [10.347, 1.604, 8.735], [0.586, 2.57, 6.108], [8.885, 4.631, 10.272], [6.732, 8.081, 6.248], [9.92, 9.017, 10.255], [4.418, 7.812, 10.052], [8.796, 9.256, 21.49], [5.297, 6.534, 21.69], [1.798, 8.008, 23.075], [7.019, 1.436, 14.441], [3.539, 1.612, 23.499], [10.543, 0.171, 21.969], [5.29, 4.004, 21.493], [10.544, 5.42, 21.976], [5.243, 6.408, 18.609], [5.299, 8.007, 23.08], [7.222, 7.934, 19.478], [0.058, 3.651, 11.914], [7.045, 0.17, 21.976], [1.965, 5.565, 13.443], [7.042, 1.609, 23.504], [10.278, 5.706, 16.164], [10.547, 9.303, 23.442], [1.795, 6.533, 21.688], [0.788, 8.569, 12.445], [8.702, 3.564, 19.468], [1.793, 1.284, 21.683], [2.104, 0.764, 17.716], [8.791, 2.756, 23.08], [1.972, 9.851, 19.258], [3.704, 0.261, 19.947], [0.379, 8.134, 15.419], [3.83, 8.684, 14.427], [8.533, 4.406, 17.641], [1.791, 2.756, 23.077], [7.05, 9.303, 23.453], [3.388, 5.005, 19.884], [5.508, 1.217, 17.039], [3.546, 6.864, 23.499], [1.446, 2.395, 15.379], [10.51, 5.158, 19.825], [5.163, 4.35, 19.222], [8.743, 9.343, 19.255], [5.048, 8.152, 19.671], [10.543, 1.609, 23.5], [3.544, 5.42, 21.974], [8.796, 6.534, 21.688], [0.742, 7.175, 17.099], [1.482, 3.941, 19.447], [8.794, 1.287, 21.687], [-0.024, 3.708, 16.247], [9.427, 7.463, 18.297], [3.549, 9.306, 23.451], [10.548, 6.861, 23.504], [10.508, 10.247, 19.873], [7.725, 6.447, 18.21], [5.302, 9.254, 21.494], [5.295, 1.283, 21.69], [7.15, 5.13, 19.819], [8.798, 8.007, 23.077], [7.044, 5.419, 21.978], [10.414, 2.652, 19.237], [5.191, 4.341, 17.046], [3.544, 0.17, 21.973], [7.034, 4.052, 23.454], [1.801, 9.255, 21.49], [4.143, 2.646, 18.945], [5.291, 2.758, 23.079], [7.189, 0.167, 19.914], [8.521, 10.022, 17.395], [5.449, 0.987, 19.087], [8.785, 4.006, 21.496], [7.048, 6.86, 23.505], [1.791, 4.005, 21.494], [4.524, 6.392, 16.664], [10.536, 4.052, 23.45], [3.54, 4.055, 23.451], [2.61, 6.433, 16.956], [1.008, 8.993, 17.783], [9.185, 2.172, 16.049], [10.101, 4.043, 14.311], [0.276, 0.083, 16.237], [5.427, 9.563, 18.392], [9.034, 2.153, 13.42], [3.261, 2.355, 16.83], [1.791, 3.266, 13.318], [5.111, 2.823, 11.231], [3.972, 3.938, 13.618], [3.143, 8.204, 19.418], [5.454, 9.829, 14.401], [6.485, 9.418, 16.476], [10.262, 6.548, 13.99], [10.299, 6.422, 11.494], [4.401, 8.367, 16.288], [1.675, 3.891, 17.491], [6.874, 2.667, 18.932], [7.012, 2.766, 16.571], [8.51, 7.684, 13.098]]}, "notes_on_the_results": {"known_limit": "Where our DFT code holds a lanthanide's 4f shell in the core, it uses pslibrary's PAW files with an added f projector. That projector was set by agreement with VASP, so a repeat in VASP isn't wholly independent. "}, "run_times": ["melt and quench of 2 cells with the learned potential PET-MAD, 64 runs (164 atoms): 2,054 to 5,279 s each on 4 vCPUs (AMD EPYC, Intel Xeon).", "r²SCAN relaxation in VASP, 128 runs (164 atoms): 1,186 to 5,922 s each on 16 vCPUs (AMD EPYC, Intel Xeon).", "HSE06 single point in VASP, 4 runs (164 atoms): 1,214 to 2,394 s each on 16 vCPUs (AMD EPYC)."]}